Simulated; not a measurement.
{"formula": "C24H34CoN2O10", "space_group": "P-1", "property": "relaxed structure and formation energy", "method": {"name": "r²SCAN+rVV10", "program": "dft", "known_error": "On molecular and organic crystals with hydrogen in our tests, none with a Hubbard U, it put 14 formation energies 0.1 eV per atom below their measured enthalpies, and made volumes 5% too small, on average. Its competing phases and elements may have used one too. Put on one zero, their energies agreed within 0.13 meV per atom in nine of ten, but about one magnetic run in fifty ended in another state."}, "notes": ["The hull is built from a list of measured and predicted phases of these elements, in the same method. Most of those were relaxed by a learned potential and then loosely by DFT, which in a few left the potential's cell as it was.", "In our tests the cohesive energies of 22 transition metals missed by 0.4 eV per atom on average, and a compound carries its elements' errors in proportion.", "The formation energy leaves out zero-point energy, which matters with so much hydrogen.", "An organic compound can lie far above the hull and still keep, since its bonds change only over high barriers.", "The groups are judged by their atoms' distances, and leave out bonds to metals.", "A label such as H1 counts that element's sites, in the structure's order.", "The formation energy is relative to N₂ molecules, H₂ molecules, ferromagnetic fcc Co (lower in r²SCAN+rVV10 than its usual form), graphite and O₂ molecules.", "Our list of phases has no other structure of this formula, so none was compared.", "Without a U, the gap in r²SCAN+rVV10 of a compound with moments on an open d shell can be several times too narrow.", "r²SCAN+rVV10 can choose the wrong magnetic order, or give one to a crystal that really has none."], "caution": "Some of these results are doubtful; see the notes after them.", "values": {"formation_energy_eV_per_atom": -0.414, "energy_above_hull_meV_per_atom": 116, "cohesive_energy_eV_per_atom": 4.75, "band_gap_eV": 1.76, "gap_is_direct": true, "least_direct_gap_eV": 1.76, "density_g_per_cm3": 1.59, "volume_Å3_per_atom": 8.4, "magnetic_order": "ferromagnetic", "kind_of_order_is_decided_in_this_method": false, "net_moment_μB_per_formula_unit": 3.0, "covalent_groups_of_non_metals_per_formula_unit": {"C12H12N2": 1, "H2O": 2, "C6H9O4": 2}, "dimensions_of_bonding": 1, "is_polar": false, "nearest_neighbours_Å": {"H–O": 0.98, "H–C": 1.08, "C–O": 1.22, "N–C": 1.34, "C–C": 1.38, "Co–O": 2.1}, "neighbours": {"N": "2 C at 1.34 Å (117° apart) and 1 Co at 2.11 Å", "H1, H8 and H12": "1 O at 0.98 to 1.01 Å, facing 1 O at 1.62 to 1.74 Å (O–H···O 161 to 174°)", "H2, H3, H4, H5, H6, H7, H9, H10, H11, H13, H14, H15, H16 and H17": "1 C at 1.08 to 1.10 Å", "Co": "4 O (2 at 2.10 and 2 at 2.11 Å) and 2 N at 2.11 Å [CoO₄N₂ octahedron]", "C1 and C6": "1 H at 1.08 Å and 2 C at 1.38 to 1.40 Å (C–C–C 119 to 120°)", "C2 and C4": "1 H at 1.08 to 1.09 Å, 1 N at 1.34 Å and 1 C at 1.38 Å (N–C–C 123°)", "C3": "3 C (1 at 1.39, 1 at 1.40 and 1 at 1.50 Å)", "C5, C9, C10, C11 and C12": "2 H at 1.09 to 1.10 Å (105 to 108° apart) and 2 C at 1.50 to 1.54 Å (C–C–C 111 to 116°)", "C7 and C8": "2 O at 1.22 to 1.32 Å (123 to 124° apart) and 1 C at 1.50 to 1.52 Å", "O1": "2 H at 0.98 and 1.00 Å (109° apart) and 1 Co at 2.10 Å", "O2 and O4": "1 C at 1.22 to 1.25 Å", "O3": "1 C at 1.29 Å and 1 Co at 2.11 Å (C–O–Co 128°)", "O5": "1 H at 1.01 Å and 1 C at 1.32 Å"}, "lowest_mixture_of_other_formulas": [{"formula": "H2O", "space_group": "R-3", "share_of_atoms": 0.338, "formation_energy_eV_per_atom": -1.067, "structure_is_from": "the Materials Project"}, {"formula": "C", "share_of_atoms": 0.31}, {"formula": "NH3·H2O", "space_group": "Pbca", "share_of_atoms": 0.197, "formation_energy_eV_per_atom": -0.675}, {"formula": "CH4", "space_group": "I-43m", "share_of_atoms": 0.141, "formation_energy_eV_per_atom": -0.258, "structure_is_from": "the Materials Project"}, {"formula": "Co", "share_of_atoms": 0.014}], "energy_above_that_mixture_meV_per_atom": 116}, "structure": {"cell": {"a": 8.416, "b": 8.574, "c": 9.541, "alpha": 83.43, "beta": 63.4, "gamma": 75.63}, "sites": [["N", "2i", 0.0075, 0.1475, 0.1587], ["H", "2i", -0.0009, 0.2205, 0.8105], ["H", "2i", 0.0502, 0.4628, 0.7719], ["H", "2i", 0.089, 0.6423, 0.9343], ["H", "2i", 0.1025, 0.9528, 0.2697], ["H", "2i", 0.1869, 0.5125, 0.3696], ["H", "2i", 0.1559, 0.1124, 0.4367], ["H", "2i", 0.1471, 0.3633, 0.5177], ["H", "2i", 0.1882, 0.0914, 0.7206], ["H", "2i", 0.2954, 0.3676, 0.8962], ["H", "2i", 0.3262, 0.8277, 0.3105], ["H", "2i", 0.3521, 0.3263, 0.6148], ["H", "2i", 0.3951, 0.8247, 0.7671], ["H", "2i", 0.4126, 0.3662, 0.0894], ["H", "2i", 0.4297, 0.1674, 0.0479], ["H", "2i", 0.469, 0.1049, 0.7681], ["H", "2i", 0.4431, 0.6113, 0.4578], ["H", "2i", 0.4935, 0.4455, 0.8099], ["Co", "1a", 0, 0, 0], ["C", "2i", 0.0151, 0.592, 0.7576], ["C", "2i", 0.0361, 0.6915, 0.8496], ["C", "2i", 0.0559, 0.3405, 0.3485], ["C", "2i", 0.0716, 0.083, 0.2629], ["C", "2i", 0.0878, 0.4422, 0.4469], ["C", "2i", 0.0982, 0.1733, 0.3584], ["C", "2i", 0.3168, 0.7626, 0.0412], ["C", "2i", 0.4205, 0.8267, 0.5544], ["C", "2i", 0.4433, 0.3354, 0.8563], ["C", "2i", 0.4727, 0.7886, 0.2745], ["C", "2i", 0.4972, 0.2826, 0.5842], ["C", "2i", 0.4826, 0.2752, 0.9965], ["O", "2i", 0.1135, 0.1572, 0.8156], ["O", "2i", 0.2102, 0.6948, 0.1549], ["O", "2i", 0.2657, 0.8653, 0.9521], ["O", "2i", 0.3171, 0.9581, 0.5645], ["O", "2i", 0.4687, 0.7629, 0.6661]], "relaxed_in": "r²SCAN+rVV10", "before_relaxation": {"source": "a measured one from the Crystallography Open Database", "space_group": "P-1", "cell": {"a": 8.693, "b": 8.858, "c": 9.606, "alpha": 85.17, "beta": 65.14, "gamma": 74.03}, "sites": [["N", "2i", 0.0119, 0.1532, 0.1563], ["H", "2i", 0.014, 0.2, 0.812], ["H", "2i", 0.0437, 0.4807, 0.7796], ["H", "2i", 0.0789, 0.6489, 0.9259], ["H", "2i", 0.1047, 0.99, 0.272], ["H", "2i", 0.1372, 0.5398, 0.3706], ["H", "2i", 0.1464, 0.1473, 0.4224], ["H", "2i", 0.1676, 0.3999, 0.4759], ["H", "2i", 0.17, 0.086, 0.738], ["H", "2i", 0.3205, 0.36, 0.8962], ["H", "2i", 0.3449, 0.8207, 0.3059], ["H", "2i", 0.3606, 0.2967, 0.6252], ["H", "2i", 0.405, 0.81, 0.743], ["H", "2i", 0.4272, 0.3459, 0.0809], ["H", "2i", 0.454, 0.1737, 0.0304], ["H", "2i", 0.485, 0.1191, 0.7618], ["H", "2i", 0.4861, 0.6219, 0.4291], ["H", "2i", 0.4878, 0.4241, 0.8257], ["Co", "1a", 0, 0, 0], ["C", "2i", 0.0109, 0.5885, 0.7679], ["C", "2i", 0.032, 0.6906, 0.8555], ["C", "2i", 0.0594, 0.3531, 0.3376], ["C", "2i", 0.0758, 0.098, 0.2604], ["C", "2i", 0.086, 0.4603, 0.4345], ["C", "2i", 0.1013, 0.192, 0.3517], ["C", "2i", 0.3139, 0.7678, 0.0383], ["C", "2i", 0.419, 0.8247, 0.5497], ["C", "2i", 0.4473, 0.3304, 0.8613], ["C", "2i", 0.4715, 0.7885, 0.2724], ["C", "2i", 0.4861, 0.2775, 0.5941], ["C", "2i", 0.4926, 0.2685, 0.9966], ["O", "2i", 0.104, 0.1459, 0.819], ["O", "2i", 0.2163, 0.7058, 0.1475], ["O", "2i", 0.2609, 0.8642, 0.9504], ["O", "2i", 0.3166, 0.9517, 0.5626], ["O", "2i", 0.4607, 0.7585, 0.662]]}}, "measured": ["Measured at an unlisted temperature: a = 8.693 Å, b = 8.858 Å, c = 9.606 Å, α = 85.17°, β = 65.14° and γ = 74.03° (Acta Crystallographica C, 2005; COD 2014977). The relaxed volume is 7.5% smaller. In the measured cell, the relaxed fractional coordinates put every atom but H within 0.20 Å of its measured place, and every H within 0.50 Å. A measured place of H is often rough, above all where it was found with X-rays, which hardly see H and put it too near the atom that it is bonded to."], "notes_on_the_results": {"notes": ["DFT reaches this structure both by itself and after a learned potential has taken the relaxation's first steps. No distortion of lower symmetry was looked for, except any that an order of spins or orbitals brings, so the crystal may be unstable against one.", "Its volume ends 8% smaller than in the measured structure from which it began. The calculation leaves out thermal and zero-point expansion.", "The strongest bonds, judged by their lengths, form chains, and the shortest contact between those is H–O at 1.63 Å. Between atoms other than H it is O–O at 2.60 Å.", "The magnetic order is undecided, since the lowest states are too close to rank with confidence. The spins lie 8.4 Å or more apart and hardly couple, so they would be paramagnetic at all but the lowest temperatures.", "The band gap is direct, at the zone-boundary point k = (0.5, 0.5, 0). Both edges of the gap belong to the minority spin. The valence bands are as high at the zone-boundary point k = (0.5, 0, 0), to within 0.01 eV. Here k is in the reciprocal axes of the conventional cell."]}, "run_times": {"relaxation_and_ground_state": ["The learned potential PET-OMat, first guess at the structure, which DFT may not use (71 atoms): 22 s on 4 vCPUs (Intel Xeon).", "r²SCAN+rVV10 single point, 17 runs: from 13 s (71 atoms, 3×3×3 k-mesh, light settings) to 45 s (71 atoms, 24 k-points, spin-polarised, light settings) on 16 vCPUs (AMD EPYC), summing to 8.3 min.", "r²SCAN+rVV10 relaxation, 5 runs (spin-polarised): from 34 s (71 atoms, 3×3×3 k-mesh, 2 steps) to 2.0 min (71 atoms, 18 k-points, 15 steps) on 16 vCPUs (AMD EPYC), summing to 6.3 min.", "r²SCAN+rVV10 single point with band energies, 2 runs (71 atoms, 80 k-points, spin-polarised): 1.7 min (bands at 68 k-points) and 2.7 min (bands at 97 k-points) on 16 vCPUs (AMD EPYC).", "Together these used 5.1 vCPU-hours."]}}